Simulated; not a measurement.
{"film": "amorphous LaAlO₃", "gas": "H₂O", "bond": "Al–O", "reaction": "Al–O + H₂O → Al–OH + H–O", "method": "Plane-wave PAW DFT in VASP 6.6.1, at Γ, in fixed periodic cells with one molecule and no spin. The learned potential PET-MAD, with D3(BJ), proposed paths from each bond's roomiest sides, chose the bonds that DFT repeats, and chose the optimiser's steps. r²SCAN+rVV10 converged every minimum and saddle on its own forces at 400 eV, and relaxed down both sides of each saddle. Vibrations, and the energies that an outcome or a doubt quotes, are also at those settings. The other energies are single points at those structures, at 600 eV and with harder PAW datasets for most non-metals, in r²SCAN+rVV10, r²SCAN, rev-vdW-DF2 and PBE0-D3(BJ), of which the last three may prefer other structures. The top and the products were also tried as a triplet and with opposed spins, in r²SCAN+rVV10.", "cells": "The film is modelled by 6 periodic cells, with no surface, which were chosen from 8 for a low energy and a wide gap. First the learned potential PET-MAD-S 1.6 quenched them from the melt at a median of about 60 K/ps, with springs to keep hot anions from pairing. r²SCAN, in an earlier build of our DFT code, then aged each by keeping whichever of over 100 local disturbances lowered it, and r²SCAN+rVV10 relaxed it to zero stress. This record uses 3 of them, with their atoms relaxed again in VASP.", "atoms_in_a_cell": {"Al": 21, "La": 21, "O": 63}, "check_against_measurements": "These reactions missed our check against the literature, which is thin, and covers only H₂O and H₂ at Si–O, Ge–O, Si–Si and Si–N. With zero-point energies, r²SCAN+rVV10's lowest energies of reaction were 0.5 to 1.6 eV under four measured enthalpies, in silica, a sodium silicate and amorphous silicon, with one sign right. That mean error of 1.1 eV, or 530% of their size, misses both our first mark of 35% and the looser 0.3 eV that replaced it. Looking afterwards, we found each measured value between our lowest and typical ones, so these quickly made cells' most strained bonds are probably weaker than those that such measurements see. Only two of three measured orders were right, as H₂ came out harder to free from silicon than from its nitride. Two barriers met their mark of 25% on average, which says little: H₂'s release from silicon was 36% too high, and SiO₂'s typical barrier for H₂O matched a value that a model only extrapolates from the growth of cracks.", "known_errors": "In 14 such reactions of small molecules, all four functionals put the top too low against CCSD(T), by 0.16 to 0.23 eV on average (12 to 18%). So their agreement doesn't bound the error, and a rate may be 10³ to 10⁴ times too high at 25 °C, though tunnelling would raise the true one. Their energies of reaction were 0.03 to 0.05 eV off (4 to 8%). At 26 bonds in films, none of them a sulphide or selenide, our second DFT code agreed in r²SCAN+rVV10 to about 0.01 eV (1 to 2%). So did a 2×2×2 mesh, but for In₂O₃ and silicon's Si–Si, where it was 0.05 to 0.08 eV higher (3 to 13%). The search can miss the molecule's lowest pose near a bond, which leaves a barrier too low. The rest is by the learned potential. In a cell twice as wide, tops moved by 0.05 eV on average (3%) and products by 0.08 eV (13%), mostly down. The choice of random bonds leaves a typical value unsure by about 0.2 eV (11% of a top, and 27% of an energy of reaction), and a lowest value depends on these cells' few most strained bonds. The search is less sure in a film with a metal. In three of six such cases, twice the effort found a top or products 0.3 to 0.4 eV lower (about half the lowest values' mean size). It moved medians by up to 0.4 eV (45% of their mean size) for H₂O, and by up to 1.9 eV (160%) for HBr in Al₂O₃, so a large molecule's typical values in a dense film mean little.", "definitions": "The molecule H–Y splits across one of the film's bonds M–X, to give M–Y and X–H. Here M is Al, X is O, and Y is the molecule's O. At a metal, Y usually ends among several cations, of which M is only one and needn't be the nearest, so a film's different bonds can give much the same products. Energies over the free gas include the strain of making room in a cell of fixed volume, which a surface would spare, and which can outweigh the bonds' own energies in a dense film or for a large molecule. The molecule reacts alone, inside the film. A second molecule, a surface, a charge or a radical can lower the barrier greatly. Other reactions, as where H goes to an atom that isn't bonded to M, weren't searched, and may be easier or end lower. These products too may lie lower once they have moved further apart. The top is the path's highest saddle, and the barrier counts from the lowest minimum found before it, which is usually the intact molecule near the bond or bound to M. Its way through the film to that minimum isn't included, and may be the slower step. The potential also proposed other forms of the molecule and of the products near the path's two ends, and the ways between those and the path weren't followed. The energy of reaction is that of the products' lowest form found. Where the film relaxed lower once the gas was taken away, energies count from that. Rates are for one bond, by harmonic transition-state theory, with no tunnelling or back reaction. Only the molecule, M, X and X's own H vibrate, none more softly than 60 cm⁻¹. A prefactor goes with the barrier as given, and so holds the zero-point term. The rate at 1 bar is the rate once there times the chance that a molecule is there, in equilibrium with an ideal gas, and free energies have each gas at 1 bar. The film needn't last at these temperatures.", "search": "The cells have 257 such bonds. The potential searched 24 at random, and 24 more whose tops or products were their cell's lowest in a quicker look at the rest. At the random ones it found a saddle at 8, products that didn't last at 7, the molecule splitting at another bond first at 4, other bonds reacting too or instead at 3, the molecule falling apart once it was put there at 1 and no path at 1. Those counts aren't DFT's. At each bond with a barrier the potential then tried eight more poses of the intact molecule, and any in which the film had moved far or settled was passed over. DFT relaxed the lowest if it looked likely to add at least 0.08 eV and a tenth to the barrier, beyond any lasting change of the film at the path's start. ", "summary_eV": {"the lowest top over the free gas": {"r²SCAN+rVV10": -0.33, "r²SCAN": -0.11, "rev-vdW-DF2": -0.08, "PBE0-D3(BJ)": -0.39, "note": "By the potential, the molecule splits at another bond first at 4 of 24 random bonds, so it may have easier ways to react. M and X stay bonded. It isn't known whether the film goes back to what it was once the gas is taken away."}, "the barrier at the bond with the lowest top": {"r²SCAN+rVV10": 0.05, "r²SCAN": 0.05, "rev-vdW-DF2": 0.04, "PBE0-D3(BJ)": 0.08, "note": "By the potential, the molecule splits at another bond first at 4 of 24 random bonds, so it may have easier ways to react. M and X stay bonded. It isn't known whether the film goes back to what it was once the gas is taken away."}, "the lowest energy of reaction": {"r²SCAN+rVV10": -1.64, "r²SCAN": -1.41, "rev-vdW-DF2": -1.32, "PBE0-D3(BJ)": -1.66, "note": "M and X stay bonded. It isn't known whether the film goes back to what it was once the gas is taken away."}, "a typical top over the free gas": {"r²SCAN+rVV10": 1.07, "r²SCAN": 1.33, "rev-vdW-DF2": 1.21, "PBE0-D3(BJ)": 1.13, "note": "It's over 3 bonds. The potential found a path of this reaction's own at only 9 of 24 random bonds. M and X stay bonded at 1 of them."}, "a typical barrier": {"note": "None is given at a metal, where it would mostly measure dragging a bound molecule from another cation to a crowded bond."}, "a typical energy of reaction": {"r²SCAN+rVV10": 0.31, "r²SCAN": 0.59, "rev-vdW-DF2": 0.43, "PBE0-D3(BJ)": 0.42, "note": "It's over 3 bonds. The potential found a path of this reaction's own at only 9 of 24 random bonds. M and X stay bonded at 1 of them."}}, "methods_agree_on": {"the sign of the lowest energy of reaction": true, "the sign of a typical energy of reaction": true, "the order of the bonds' tops": true, "the order of their energies of reaction": true}, "bonds": [{"cell": 1, "atoms_M_and_X": [2, 53], "chosen_for": "being typical", "outcome": "The path has one saddle. The barrier counts from another minimum of the molecule's, which lies 0.80 eV under the path's start. The molecule rests on another atom than M, and the barrier includes its move from there, where it may split more easily. The products' lowest form is 0.53 eV under the path's own end.", "over_the_free_gas_and_the_bare_film_eV": {"before the top": {"r²SCAN+rVV10": -0.48, "r²SCAN": -0.22, "rev-vdW-DF2": -0.28, "PBE0-D3(BJ)": -0.41}, "top": {"r²SCAN+rVV10": 1.09, "r²SCAN": 1.35, "rev-vdW-DF2": 1.23, "PBE0-D3(BJ)": 1.17}, "products": {"r²SCAN+rVV10": -0.08, "r²SCAN": 0.19, "rev-vdW-DF2": 0.08, "PBE0-D3(BJ)": 0.08}}, "barrier_eV": {"r²SCAN+rVV10": 1.57, "r²SCAN": 1.56, "rev-vdW-DF2": 1.5, "PBE0-D3(BJ)": 1.58}, "r²SCAN+rVV10": {"zero-point_energies_to_add_eV": {"before the top": 0.14, "top": 0.03, "products": 0.11}, "top's_imaginary_wavenumber_with_the_rest_of_the_film_held_per_cm": 102, "bare_film": {"M's_neighbours_Å": "O 1.73, O 1.75, O 1.78, O 1.79", "X's_neighbours_Å": "Al 1.77, Al 1.78, La 2.52", "angles_at_X_from_M_degrees": [114, 122], "distances_Å": {"M–X": 1.78}, "Bader_charges": {"M": 2.48, "X": -1.63}, "gap_at_Γ_eV": {"r²SCAN+rVV10": 3.95, "PBE0-D3(BJ)": 5.87}}, "before the top": {"distances_Å": {"M–X": 1.79, "M–Y": 3.5, "Y–H": 0.99, "X–H": 3.14}, "Bader_charges": {"M": 2.47, "X": -1.62, "Y": -1.34, "H": 0.64}, "Y's_neighbours_Å": "H 0.99, H 0.99, La 2.49", "other_bonds_changed": {"made": {"La–O(Y)": 1}}, "gap_at_Γ_eV": {"r²SCAN+rVV10": 3.95, "PBE0-D3(BJ)": 5.88}}, "top": {"distances_Å": {"M–X": 2.82, "M–Y": 1.86, "Y–H": 0.99, "X–H": 1.78}, "Bader_charges": {"M": 2.47, "X": -1.54, "Y": -1.42, "H": 0.62}, "gap_at_Γ_eV": {"r²SCAN+rVV10": 3.94, "PBE0-D3(BJ)": 5.84}}, "products": {"distances_Å": {"M–X": 2.79, "M–Y": 1.83, "Y–H": 2.81, "X–H": 1.01}, "Bader_charges": {"M": 2.48, "X": -1.46, "Y": -1.45, "H": 0.61}, "Y's_neighbours_Å": "H 0.97, Al 1.83, Al 2.05, La 2.82", "other_bonds_changed": {"made": {"Al–O(Y)": 1, "La–O(Y)": 1, "La–O(X)": 2}}, "gap_at_Γ_eV": {"r²SCAN+rVV10": 3.9, "PBE0-D3(BJ)": 5.81}}, "atoms_about_M_at_the_top_Å": "Al(M) 0.00 0.00 0.00; O 0.68 -1.18 1.03; O 0.41 1.50 0.76; O -1.71 0.20 -0.38; O(Y) 0.18 -0.49 -1.78; H(H) 1.06 -0.07 -1.96; H 0.50 -1.58 -1.72; Al -1.58 1.38 -1.74; O(X) 2.60 0.06 -1.08; O -0.04 2.04 -2.41; O 1.23 -2.59 -1.63; Al 2.76 -1.62 -1.51; O -2.06 0.80 -3.31; La 2.57 2.22 -2.31; O 4.02 -2.45 -0.63; O 3.26 -1.77 -3.21; La 5.39 -0.46 -0.25; O 4.92 1.93 -1.19", "rates": {"25 °C": {"log10_prefactor_per_s": 14.5, "log10_rate_once_there_per_s": -12.0, "log10_rate_at_1_bar_per_s": -14.0, "its_range_over_the_methods": [-18.3, -14.0], "free_energy_of_reaction_eV": 0.49}, "400 °C": {"log10_prefactor_per_s": 13.6, "log10_rate_once_there_per_s": 1.9, "log10_rate_at_1_bar_per_s": -3.9, "its_range_over_the_methods": [-5.8, -3.9], "free_energy_of_reaction_eV": 1.13}, "900 °C": {"log10_prefactor_per_s": 13.3, "log10_rate_once_there_per_s": 6.6, "log10_rate_at_1_bar_per_s": -0.2, "its_range_over_the_methods": [-1.3, -0.2], "free_energy_of_reaction_eV": 1.95}}}}, {"cell": 1, "atoms_M_and_X": [5, 92], "chosen_for": "being typical", "outcome": "The path has one saddle. The molecule rests on another atom than M, and the barrier includes its move from there, where it may split more easily. M and X stay bonded in the products.", "over_the_free_gas_and_the_bare_film_eV": {"before the top": {"r²SCAN+rVV10": -0.44, "r²SCAN": -0.19, "rev-vdW-DF2": -0.22, "PBE0-D3(BJ)": -0.38}, "top": {"r²SCAN+rVV10": 1.03, "r²SCAN": 1.28, "rev-vdW-DF2": 1.19, "PBE0-D3(BJ)": 1.08}, "products": {"r²SCAN+rVV10": 0.85, "r²SCAN": 1.12, "rev-vdW-DF2": 1.0, "PBE0-D3(BJ)": 0.91}}, "barrier_eV": {"r²SCAN+rVV10": 1.47, "r²SCAN": 1.47, "rev-vdW-DF2": 1.42, "PBE0-D3(BJ)": 1.46}, "r²SCAN+rVV10": {"zero-point_energies_to_add_eV": {"before the top": 0.1, "top": 0.08, "products": 0.09}, "top's_imaginary_wavenumber_with_the_rest_of_the_film_held_per_cm": 205, "bare_film": {"M's_neighbours_Å": "O 1.72, O 1.73, O 1.78, O 1.80", "X's_neighbours_Å": "Al 1.73, Al 1.78, La 2.62, La 2.79", "angles_at_X_from_M_degrees": [84, 118, 131], "distances_Å": {"M–X": 1.73}, "Bader_charges": {"M": 2.46, "X": -1.62}, "gap_at_Γ_eV": {"r²SCAN+rVV10": 3.95, "PBE0-D3(BJ)": 5.87}}, "before the top": {"distances_Å": {"M–X": 1.75, "M–Y": 3.19, "Y–H": 1.0, "X–H": 1.6}, "Bader_charges": {"M": 2.46, "X": -1.61, "Y": -1.37, "H": 0.64}, "Y's_neighbours_Å": "H 1.00, H 1.03, La 2.55, La 2.89", "other_bonds_changed": {"made": {"La–O(Y)": 2, "La–O": 2}, "parted": {"La–O": 2}}, "gap_at_Γ_eV": {"r²SCAN+rVV10": 4.1, "PBE0-D3(BJ)": 6.03}}, "top": {"distances_Å": {"M–X": 1.86, "M–Y": 2.02, "Y–H": 2.27, "X–H": 0.97}, "Bader_charges": {"M": 2.49, "X": -1.44, "Y": -1.41, "H": 0.57}, "other_bonds_changed": {"made": {"La–O": 3, "La–O(Y)": 1}, "parted": {"La–O": 2, "La–O(X)": 1}}, "gap_at_Γ_eV": {"r²SCAN+rVV10": 4.15, "PBE0-D3(BJ)": 6.03}}, "products": {"distances_Å": {"M–X": 1.88, "M–Y": 2.02, "Y–H": 3.07, "X–H": 1.03}, "Bader_charges": {"M": 2.5, "X": -1.54, "Y": -1.39, "H": 0.64}, "Y's_neighbours_Å": "H 0.98, Al 2.02, La 2.58, La 2.68", "other_bonds_changed": {"made": {"La–O": 2, "La–O(Y)": 2}, "parted": {"La–O": 1}}, "gap_at_Γ_eV": {"r²SCAN+rVV10": 3.98, "PBE0-D3(BJ)": 5.9}}, "atoms_about_M_at_the_top_Å": "Al(M) 0.00 0.00 0.00; O 1.20 1.20 -0.44; O -0.40 0.22 1.75; O(X) -0.87 -1.55 -0.57; O -1.56 0.84 -0.65; O(Y) 1.43 -1.39 0.31; H(H) -0.62 -2.31 -0.02; H 1.59 -1.78 -0.57; Al -0.62 -2.25 -2.24; La -2.62 -1.50 1.42; O 1.01 -1.79 -2.67; O -0.51 -2.14 2.81; O 2.11 -1.06 3.05; O -1.60 -1.56 -3.47; O -3.47 -2.31 -0.45; La 3.74 -1.30 1.49; O -1.80 -3.88 0.91; O -1.12 -3.90 -1.66; La 0.58 -4.35 0.87; Al -2.88 -3.93 -0.89", "rates": {"25 °C": {"log10_prefactor_per_s": 13.0, "log10_rate_once_there_per_s": -11.9, "log10_rate_at_1_bar_per_s": -13.6, "its_range_over_the_methods": [-17.9, -13.6], "free_energy_of_reaction_eV": 1.39}, "400 °C": {"log10_prefactor_per_s": 13.1, "log10_rate_once_there_per_s": 2.1, "log10_rate_at_1_bar_per_s": -3.4, "its_range_over_the_methods": [-5.3, -3.4], "free_energy_of_reaction_eV": 2.03}, "900 °C": {"log10_prefactor_per_s": 13.3, "log10_rate_once_there_per_s": 6.9, "log10_rate_at_1_bar_per_s": 0.3, "its_range_over_the_methods": [-0.8, 0.3], "free_energy_of_reaction_eV": 2.85}}}}, {"cell": 1, "atoms_M_and_X": [11, 66], "chosen_for": "a low top", "outcome": "The path has one saddle. The molecule rests on another atom than M, and the barrier includes its move from there, where it may split more easily. With the rest of the film held, the reacting atoms have no unstable vibration at the top, so their softest stands in for it, and any rate is rougher. M and X stay bonded in the products.", "over_the_free_gas_and_the_bare_film_eV": {"before the top": {"r²SCAN+rVV10": -0.28, "r²SCAN": -0.05, "rev-vdW-DF2": -0.07, "PBE0-D3(BJ)": -0.38}, "top": {"r²SCAN+rVV10": 0.02, "r²SCAN": 0.25, "rev-vdW-DF2": 0.23, "PBE0-D3(BJ)": -0.1}, "products": {"r²SCAN+rVV10": -0.8, "r²SCAN": -0.56, "rev-vdW-DF2": -0.58, "PBE0-D3(BJ)": -0.84}}, "barrier_eV": {"r²SCAN+rVV10": 0.29, "r²SCAN": 0.29, "rev-vdW-DF2": 0.3, "PBE0-D3(BJ)": 0.28}, "r²SCAN+rVV10": {"zero-point_energies_to_add_eV": {"before the top": 0.13, "top": 0.09, "products": 0.12}, "bare_film": {"M's_neighbours_Å": "O 1.71, O 1.73, O 1.78, O 1.79", "X's_neighbours_Å": "Al 1.71, La 2.41, La 2.47", "angles_at_X_from_M_degrees": [128, 130], "distances_Å": {"M–X": 1.71}, "Bader_charges": {"M": 2.46, "X": -1.54}, "gap_at_Γ_eV": {"r²SCAN+rVV10": 3.95, "PBE0-D3(BJ)": 5.87}}, "before the top": {"distances_Å": {"M–X": 1.74, "M–Y": 3.12, "Y–H": 1.01, "X–H": 1.56}, "Bader_charges": {"M": 2.46, "X": -1.59, "Y": -1.38, "H": 0.66}, "Y's_neighbours_Å": "H 0.99, H 1.01, La 2.56", "other_bonds_changed": {"made": {"Al–O(X)": 1, "La–O": 4, "La–O(Y)": 1}, "parted": {"La–O": 3, "La–O(X)": 1}}, "gap_at_Γ_eV": {"r²SCAN+rVV10": 3.82, "PBE0-D3(BJ)": 5.74}}, "top": {"distances_Å": {"M–X": 1.84, "M–Y": 2.29, "Y–H": 1.59, "X–H": 1.0}, "Bader_charges": {"M": 2.48, "X": -1.53, "Y": -1.42, "H": 0.65}, "other_bonds_changed": {"made": {"Al–O(X)": 1, "La–O(Y)": 2, "La–O": 3}, "parted": {"La–O": 3, "La–O(X)": 1}}, "gap_at_Γ_eV": {"r²SCAN+rVV10": 3.85, "PBE0-D3(BJ)": 5.77}}, "products": {"distances_Å": {"M–X": 1.82, "M–Y": 1.86, "Y–H": 3.31, "X–H": 0.99}, "Bader_charges": {"M": 2.5, "X": -1.48, "Y": -1.44, "H": 0.63}, "Y's_neighbours_Å": "H 1.02, Al 1.86, La 2.40, La 2.54", "other_bonds_changed": {"made": {"La–O": 2, "La–O(Y)": 2}}, "gap_at_Γ_eV": {"r²SCAN+rVV10": 3.96, "PBE0-D3(BJ)": 5.89}}, "atoms_about_M_at_the_top_Å": "Al(M) 0.00 0.00 0.00; O 1.66 -0.39 -0.17; O -1.04 0.82 -1.20; O -0.86 -1.58 -0.12; O(X) -0.64 0.57 1.62; H(H) -0.31 1.50 1.42; O(Y) 0.75 2.13 0.41; Al -1.22 -2.27 1.46; Al -2.07 2.24 -0.73; H 0.68 3.09 0.24; Al -2.72 0.44 1.81; O -2.56 2.09 0.94; O -2.16 -1.18 2.43; La 2.57 1.64 1.98; La 2.27 2.42 -1.77; La 0.05 -0.46 3.84; O 1.38 4.37 -0.67", "rates": {"25 °C": {"log10_prefactor_per_s": 13.2, "log10_rate_once_there_per_s": 8.2, "log10_rate_at_1_bar_per_s": 3.1, "its_range_over_the_methods": [-0.8, 5.0], "free_energy_of_reaction_eV": -0.22}, "400 °C": {"log10_prefactor_per_s": 13.0, "log10_rate_once_there_per_s": 10.8, "log10_rate_at_1_bar_per_s": 3.7, "its_range_over_the_methods": [1.9, 4.5], "free_energy_of_reaction_eV": 0.44}, "900 °C": {"log10_prefactor_per_s": 12.9, "log10_rate_once_there_per_s": 11.7, "log10_rate_at_1_bar_per_s": 4.0, "its_range_over_the_methods": [3.0, 4.5], "free_energy_of_reaction_eV": 1.3}}}, "doubts": ["Some of these results are doubtful; see the notes after them."], "notes_on_the_results": {"doubts": ["With the gas taken from the path's start, the film relaxes to a form 0.51 eV over its first, so energies over the bare film may be too high by as much, and the barrier off by as much."]}}, {"cell": 2, "atoms_M_and_X": [8, 76], "chosen_for": "a low top and low products", "outcome": "The path has one saddle. The molecule rests on another atom than M, and the barrier includes its move from there, where it may split more easily. With the final settings and zero-point energies next to no barrier is left, so it has no rate. M and X stay bonded in the products.", "over_the_free_gas_and_the_bare_film_eV": {"before the top": {"r²SCAN+rVV10": -0.39, "r²SCAN": -0.16, "rev-vdW-DF2": -0.13, "PBE0-D3(BJ)": -0.48}, "top": {"r²SCAN+rVV10": -0.33, "r²SCAN": -0.11, "rev-vdW-DF2": -0.08, "PBE0-D3(BJ)": -0.39}, "products": {"r²SCAN+rVV10": -1.64, "r²SCAN": -1.41, "rev-vdW-DF2": -1.32, "PBE0-D3(BJ)": -1.66}}, "barrier_eV": {"r²SCAN+rVV10": 0.05, "r²SCAN": 0.05, "rev-vdW-DF2": 0.04, "PBE0-D3(BJ)": 0.08}, "r²SCAN+rVV10": {"zero-point_energies_to_add_eV": {"before the top": 0.09, "top": 0.0, "products": 0.1}, "top's_imaginary_wavenumber_with_the_rest_of_the_film_held_per_cm": 317, "bare_film": {"M's_neighbours_Å": "O 1.74, O 1.75, O 1.76, O 1.88", "X's_neighbours_Å": "Al 1.76, Al 1.79, La 2.78", "angles_at_X_from_M_degrees": [95, 121], "distances_Å": {"M–X": 1.76}, "Bader_charges": {"M": 2.46, "X": -1.63}, "gap_at_Γ_eV": {"r²SCAN+rVV10": 4.14, "PBE0-D3(BJ)": 6.0}}, "before the top": {"distances_Å": {"M–X": 1.78, "M–Y": 2.71, "Y–H": 1.02, "X–H": 1.52}, "Bader_charges": {"M": 2.46, "X": -1.6, "Y": -1.38, "H": 0.65}, "Y's_neighbours_Å": "H 1.01, H 1.02, La 2.55, La 2.78", "other_bonds_changed": {"made": {"La–O(Y)": 2}, "parted": {"La–O(X)": 1}}, "gap_at_Γ_eV": {"r²SCAN+rVV10": 4.13, "PBE0-D3(BJ)": 6.05}}, "top": {"distances_Å": {"M–X": 1.81, "M–Y": 2.53, "Y–H": 1.17, "X–H": 1.23}, "Bader_charges": {"M": 2.47, "X": -1.57, "Y": -1.38, "H": 0.64}, "other_bonds_changed": {"made": {"La–O(Y)": 2}, "parted": {"La–O(X)": 1}}, "gap_at_Γ_eV": {"r²SCAN+rVV10": 4.12, "PBE0-D3(BJ)": 6.04}}, "products": {"distances_Å": {"M–X": 1.92, "M–Y": 1.86, "Y–H": 2.74, "X–H": 1.02}, "Bader_charges": {"M": 2.5, "X": -1.56, "Y": -1.45, "H": 0.67}, "Y's_neighbours_Å": "H 1.00, Al 1.86, La 2.52, La 2.72", "other_bonds_changed": {"made": {"La–O(Y)": 2}, "parted": {"La–O(X)": 1}}, "gap_at_Γ_eV": {"r²SCAN+rVV10": 4.19, "PBE0-D3(BJ)": 6.1}}, "atoms_about_M_at_the_top_Å": "Al(M) 0.00 0.00 0.00; O 0.49 -0.17 1.65; O -0.66 -1.53 -0.55; O(X) 1.28 1.06 -0.74; O -1.19 1.18 -0.78; H(H) 1.87 -0.02 -0.84; O(Y) 2.05 -1.18 -0.90; Al 0.14 2.07 -1.69; H 2.24 -1.70 -0.08; Al -1.40 -2.53 0.69; La 0.40 -2.88 -2.25; O 0.19 3.68 -0.99; O 2.46 -3.07 1.00; O 4.43 0.31 0.44; O 3.93 2.13 -1.63; La 4.24 -0.76 -2.10; O 2.73 -2.79 -2.99", "rates": {"25 °C": {"free_energy_of_reaction_eV": -1.08}, "400 °C": {"free_energy_of_reaction_eV": -0.41}, "900 °C": {"free_energy_of_reaction_eV": 0.44}}}, "doubts": ["It isn't known whether the film goes back to what it was once the gas is taken away."]}, {"cell": 2, "atoms_M_and_X": [18, 92], "chosen_for": "being typical", "outcome": "The path has one saddle. The barrier counts from another minimum of the molecule's, which lies 0.20 eV under the path's start. That one's relaxation stopped short of convergence, with a largest force of 0.05 eV/Å. The molecule rests on another atom than M, and the barrier includes its move from there, where it may split more easily.", "over_the_free_gas_and_the_bare_film_eV": {"before the top": {"r²SCAN+rVV10": 0.24, "r²SCAN": 0.5, "rev-vdW-DF2": 0.38, "PBE0-D3(BJ)": 0.26}, "top": {"r²SCAN+rVV10": 1.1, "r²SCAN": 1.36, "rev-vdW-DF2": 1.22, "PBE0-D3(BJ)": 1.12}, "products": {"r²SCAN+rVV10": 0.17, "r²SCAN": 0.45, "rev-vdW-DF2": 0.21, "PBE0-D3(BJ)": 0.26}}, "barrier_eV": {"r²SCAN+rVV10": 0.85, "r²SCAN": 0.86, "rev-vdW-DF2": 0.84, "PBE0-D3(BJ)": 0.87}, "r²SCAN+rVV10": {"zero-point_energies_to_add_eV": {"before the top": 0.12, "top": 0.08, "products": 0.13}, "top's_imaginary_wavenumber_with_the_rest_of_the_film_held_per_cm": 352, "bare_film": {"M's_neighbours_Å": "O 1.75, O 1.75, O 1.76, O 1.79", "X's_neighbours_Å": "Al 1.75, Al 1.75, La 2.80, La 2.86", "angles_at_X_from_M_degrees": [85, 121, 126], "distances_Å": {"M–X": 1.75}, "Bader_charges": {"M": 2.47, "X": -1.63}, "gap_at_Γ_eV": {"r²SCAN+rVV10": 4.14, "PBE0-D3(BJ)": 6.0}}, "before the top": {"distances_Å": {"M–X": 1.76, "M–Y": 3.8, "Y–H": 1.03, "X–H": 3.49}, "Bader_charges": {"M": 2.48, "X": -1.63, "Y": -1.36, "H": 0.65}, "Y's_neighbours_Å": "H 0.98, H 1.03, La 2.47", "other_bonds_changed": {"made": {"La–O(Y)": 1}, "parted": {"La–O": 1}}, "gap_at_Γ_eV": {"r²SCAN+rVV10": 4.18, "PBE0-D3(BJ)": 6.05}}, "top": {"distances_Å": {"M–X": 1.94, "M–Y": 2.01, "Y–H": 1.66, "X–H": 0.98}, "Bader_charges": {"M": 2.5, "X": -1.5, "Y": -1.43, "H": 0.63}, "other_bonds_changed": {"made": {"Al–O": 1, "La–O(Y)": 2}, "parted": {"La–O(X)": 1}}, "gap_at_Γ_eV": {"r²SCAN+rVV10": 4.11, "PBE0-D3(BJ)": 5.97}}, "products": {"distances_Å": {"M–X": 3.0, "M–Y": 1.82, "Y–H": 3.29, "X–H": 0.97}, "Bader_charges": {"M": 2.48, "X": -1.38, "Y": -1.52, "H": 0.56}, "Y's_neighbours_Å": "H 1.01, Al 1.82, Al 1.90, La 2.86", "other_bonds_changed": {"made": {"Al–O": 1, "Al–O(Y)": 1, "La–O(Y)": 1}}, "gap_at_Γ_eV": {"r²SCAN+rVV10": 4.17, "PBE0-D3(BJ)": 6.03}}, "atoms_about_M_at_the_top_Å": "Al(M) 0.00 0.00 0.00; O -0.82 0.95 -1.26; O 0.20 -1.68 -0.64; O -1.08 -0.16 1.46; O(X) 1.65 -0.27 0.97; O(Y) 0.60 1.79 0.67; H(H) 1.38 0.55 1.44; H 1.11 2.32 0.02; Al -0.52 2.67 -1.62; Al 3.17 0.20 0.09; O 2.74 0.33 -1.59; Al -0.53 -0.49 3.14; La -2.23 2.16 1.09; La 1.61 -2.71 1.14; O 0.60 -1.86 3.07; O 0.98 3.54 -1.42; O 0.40 0.78 3.88; O 3.80 1.61 0.84; O 3.98 -1.25 0.60; O -0.44 3.62 2.25; La 1.95 2.61 2.84", "rates": {"25 °C": {"log10_prefactor_per_s": 13.2, "log10_rate_once_there_per_s": -1.2, "log10_rate_at_1_bar_per_s": -15.0, "its_range_over_the_methods": [-19.4, -15.0], "free_energy_of_reaction_eV": 0.75}, "400 °C": {"log10_prefactor_per_s": 13.2, "log10_rate_once_there_per_s": 6.8, "log10_rate_at_1_bar_per_s": -4.2, "its_range_over_the_methods": [-6.1, -4.2], "free_energy_of_reaction_eV": 1.41}, "900 °C": {"log10_prefactor_per_s": 13.3, "log10_rate_once_there_per_s": 9.6, "log10_rate_at_1_bar_per_s": -0.3, "its_range_over_the_methods": [-1.4, -0.3], "free_energy_of_reaction_eV": 2.25}}}}], "run_times": ["r²SCAN+rVV10 relaxation of the film alone, in VASP, 3 runs (105 atoms): 484 to 6,739 s each on 16 vCPUs (AMD EPYC, Intel Xeon).", "a search for the reaction's paths with the learned potential PET-MAD and D3(BJ), 3 runs (108 atoms): 8,022 to 10,333 s each on 8 vCPUs (AMD EPYC).", "r²SCAN+rVV10 search for the saddle and its two sides, in VASP, with the learned potential PET-MAD choosing the steps, 5 runs (108 atoms): 3,267 to 30,052 s each on 16 vCPUs (AMD EPYC, Intel Xeon).", "r²SCAN+rVV10 relaxation of the products, in VASP, with the learned potential PET-MAD choosing the steps, 5 runs (108 atoms): 477 to 846 s each on 16 vCPUs (AMD EPYC, Intel Xeon).", "r²SCAN+rVV10 relaxation of the film once the gas is taken out, in VASP, with the learned potential PET-MAD choosing the steps, 6 runs (105 atoms): 501 to 8,179 s each on 16 vCPUs (AMD EPYC, Intel Xeon).", "a search for the molecule's other poses with the learned potential PET-MAD and D3(BJ), 5 runs (108 atoms): 70 to 124 s each on 4 vCPUs (AMD EPYC).", "single points in r²SCAN+rVV10, then rev-vdW-DF2, then r²SCAN, then PBE0-D3(BJ), in VASP, 18 runs (3 to 108 atoms): 158 to 10,388 s each on 16 vCPUs (AMD EPYC, Intel Xeon).", "r²SCAN+rVV10 vibrations of the reacting atoms, by finite differences, in VASP, 20 runs (105 to 108 atoms): 1,328 to 11,898 s each on 16 vCPUs (AMD EPYC, Intel Xeon).", "r²SCAN+rVV10 single points with no spin, opposed spins and as a triplet, in VASP, 10 runs (108 atoms): 1,160 to 2,868 s each on 16 vCPUs (AMD EPYC, Intel Xeon).", "r²SCAN+rVV10 relaxation of the intact molecule, in VASP, with the learned potential PET-MAD choosing the steps (108 atoms): 5,988 s on 16 vCPUs (AMD EPYC).", "r²SCAN+rVV10 relaxation and vibrations of the free gas, in VASP (3 atoms): 507 s on 16 vCPUs (Intel Xeon)."]}